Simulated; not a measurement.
{"material": "amorphous Al₀.₇Mg₀.₃O₀.₉₈N₀.₂₅ on GaN", "family": "amorphous insulators on GaN and silicon carbide", "design": {"channel": "GaN", "host": "Al", "guest": "Mg", "share": 0.3, "nitrogen": 0.2}, "what": "one cell of amorphous Al₀.₇Mg₀.₃O₀.₉₈N₀.₂₅", "formula": "Al40Mg17N14O56", "method": "Quenched from the melt with the learned potential PET-MAD, which also gave the vibrations, and relaxed with its cell in r²SCAN (our DFT code). The gap with vibrations is from one snapshot, so its difference from the gap at rest is noisy. A gap is at Γ. It passes over one filled level for every 20 anions, and up to as many empty ones that are spread over fewer than ten atoms. The optical permittivity is from r²SCAN in VASP.", "check_against_measurements": {"summary": "Barriers for holes were compared with 18 photoemission values from three groups, mostly of simple oxides on GaN. A change of insulator within one group's values was 0.63 eV off, against 1.03 eV for predicting no change, but among the metal oxides alone it was hardly better than predicting no change. Barriers for electrons failed the same check (1.6 eV off, no better than no change), and oxynitrides, the interface's own dipole and the other properties are unchecked.", "properties": {"barrier for holes": {"bar": "missed, with an error in a change of 0.63 eV, where 0.5 was allowed and predicting no change gives 1.03", "least_change_taken_as_resolved": "0.65 eV"}}, "failed": {"barrier for electrons": "an error in a change of 1.63 eV, against a bar of 0.50 and 1.60 for predicting no change"}}, "known_limit": "Against 12 measured cases on GaN and SiC, ten of this method's conduction edges were within about 0.8 eV, as often high as low. MgO's was about 3 eV too low, and that of an oxide of Al and Ti 1.5 eV too high. So a change in the barrier for electrons between insulators was no better than predicting none.", "caveats": ["By our own rule, a cell is partly crystallised if its cations' strongest Bragg peak is over half a perfect crystal's. Glassy ones have 0.15 to 0.4 of it, and some lie between.", "The hybrid's gaps of these glasses can miss those of real films by about 2 eV either way. Silica's is 9.9 eV against a measured 8.9 (Afanas'ev and Stesmans, 2000), and MgO's barriers on GaN are 2.3 eV for holes and 0.1 for electrons, against a measured 1.2 and 2.8 (Supardan and colleagues, 2019)."], "quench_ps": 13.8, "partly_crystallised": false, "gap_ev": {"r2scan": 3.526, "hse06": 4.38, "dielectric_dependent_pbe0": 5.809, "dielectric_dependent_pbe0_with_vibrations": 5.58}, "cations": {"Al": {"anions_around": 4.25, "median_bond_angstrom": 1.82}, "Mg": {"anions_around": 4.706, "median_bond_angstrom": 2.081}}, "largest_force_left_ev_angstrom": 0.024, "structure_from_learned_potential": {"lattice_angstrom": [[11.375, 0.0, 0.0], [0.0, 11.375, 0.0], [0.0, 0.0, 11.375]], "sites_fractional": [["O", 0.2155, 0.8269, 0.6964], ["Mg", 0.0775, 0.0735, 0.7641], ["O", 0.6998, 0.1684, 0.3413], ["Al", 0.5815, 0.3182, 0.2487], ["O", 0.187, 0.1097, 0.2853], ["O", 0.5794, 0.0105, 0.9986], ["O", 0.7253, 0.3465, 0.1855], ["O", 0.8076, 0.8537, 0.8563], ["Al", 0.7659, 0.7995, 0.1823], ["Al", 0.6877, 0.4146, 0.8455], ["O", 0.7591, 0.5245, 0.577], ["O", 0.5713, 0.0637, 0.5115], ["O", 0.6564, 0.7043, 0.7455], ["O", 0.915, 0.7567, 0.1626], ["Mg", 0.5971, 0.0622, 0.1912], ["O", 0.3737, 0.4994, 0.0513], ["Al", 0.5865, 0.9788, 0.6382], ["N", 0.0731, 0.3008, 0.8051], ["Al", 0.2176, 0.1045, 0.5385], ["Al", 0.3473, 0.1546, 0.2262], ["Al", 0.7321, 0.6032, 0.3994], ["Al", 0.9915, 0.8401, 0.0571], ["Mg", 0.2026, 0.8494, 0.8704], ["Al", 0.6572, 0.8124, 0.3753], ["Al", 0.8135, 0.3774, 0.6101], ["Al", 0.0585, 0.1894, 0.2599], ["O", 0.5415, 0.4633, 0.2049], ["Al", 0.94, 0.7965, 0.7937], ["Mg", 0.1929, 0.5219, 0.6034], ["Al", 0.6152, 0.2017, 0.4657], ["O", 0.2389, 0.8192, 0.2906], ["O", 0.2068, 0.3974, 0.4738], ["O", 0.5011, 0.6868, 0.914], ["N", 0.263, 0.6887, 0.5094], ["Al", 0.3084, 0.0785, 0.9386], ["O", 0.8755, 0.5489, 0.3776], ["O", 0.0183, 0.4593, 0.5881], ["O", 0.671, 0.3121, 0.5649], ["O", 0.3348, 0.2275, 0.8976], ["Al", 0.5976, 0.4498, 0.5642], ["Mg", 0.4365, 0.6191, 0.4601], ["O", 0.8873, 0.9587, 0.042], ["N", 0.5666, 0.468, 0.737], ["O", 0.4165, 0.7707, 0.1042], ["Al", 0.7323, 0.2675, 0.0467], ["Al", 0.3463, 0.764, 0.6357], ["Al", 0.3602, 0.3246, 0.4348], ["Al", 0.7419, 0.9505, 0.9751], ["O", 0.5182, 0.2963, 0.3899], ["Al", 0.9169, 0.2609, 0.8278], ["N", 0.6176, 0.2806, 0.9298], ["O", 0.0375, 0.1635, 0.1007], ["O", 0.1833, 0.9604, 0.4894], ["Mg", 0.9707, 0.6148, 0.2413], ["O", 0.5932, 0.5542, 0.4488], ["Mg", 0.1279, 0.9445, 0.3185], ["O", 0.4096, 0.6289, 0.6874], ["O", 0.5236, 0.0728, 0.7549], ["Mg", 0.9602, 0.6129, 0.5262], ["Al", 0.9313, 0.1466, 0.5717], ["O", 0.3702, 0.601, 0.2961], ["Al", 0.3779, 0.6482, 0.0045], ["Al", 0.7508, 0.6709, 0.6357], ["Al", 0.3885, 0.472, 0.2045], ["O", 0.4954, 0.2216, 0.1588], ["O", 0.0188, 0.7744, 0.4865], ["Mg", 0.5003, 0.8586, 0.9752], ["O", 0.8922, 0.5002, 0.1445], ["Al", 0.0497, 0.3332, 0.4915], ["O", 0.8759, 0.031, 0.4868], ["O", 0.4304, 0.4368, 0.5383], ["N", 0.0357, 0.3314, 0.3235], ["N", 0.6851, 0.6807, 0.2612], ["O", 0.4356, 0.0266, 0.2792], ["O", 0.9333, 0.0886, 0.2738], ["Al", 0.602, 0.1235, 0.8827], ["O", 0.8697, 0.3034, 0.9801], ["N", 0.3103, 0.3463, 0.2697], ["O", 0.1334, 0.5729, 0.2973], ["Al", 0.802, 0.0512, 0.3524], ["Al", 0.2387, 0.6792, 0.3455], ["O", 0.0946, 0.9223, 0.138], ["O", 0.7317, 0.9352, 0.6483], ["Al", 0.3801, 0.0001, 0.7255], ["O", 0.8928, 0.2866, 0.5137], ["O", 0.2832, 0.4061, 0.7262], ["N", 0.3026, 0.0679, 0.0932], ["O", 0.1536, 0.031, 0.916], ["Mg", 0.4424, 0.9608, 0.4395], ["Al", 0.4139, 0.463, 0.6896], ["Al", 0.8817, 0.4687, 0.9945], ["O", 0.8939, 0.6996, 0.6779], ["Al", 0.9, 0.0891, 0.1209], ["O", 0.7521, 0.1254, 0.1045], ["Al", 0.1702, 0.4191, 0.3175], ["Al", 0.1441, 0.0526, 0.075], ["Al", 0.1091, 0.6308, 0.8901], ["O", 0.7436, 0.0648, 0.8667], ["O", 0.2502, 0.6831, 0.931], ["N", 0.4435, 0.8938, 0.6225], ["Mg", 0.4533, 0.3173, 0.0051], ["Al", 0.0132, 0.4536, 0.7633], ["O", 0.1122, 0.58, 0.7443], ["N", 0.7256, 0.9255, 0.2845], ["Al", 0.2269, 0.2894, 0.8037], ["N", 0.8411, 0.3927, 0.7655], ["N", 0.0376, 0.7738, 0.917], ["Mg", 0.884, 0.8699, 0.5524], ["Mg", 0.7181, 0.7014, 0.9153], ["O", 0.6888, 0.8164, 0.0455], ["Al", 0.1527, 0.8182, 0.549], ["Mg", 0.338, 0.9086, 0.1848], ["O", 0.7457, 0.7423, 0.4917], ["O", 0.505, 0.796, 0.3907], ["Mg", 0.8756, 0.3925, 0.2776], ["Al", 0.5357, 0.6236, 0.7798], ["O", 0.0078, 0.5154, 0.9207], ["O", 0.0836, 0.183, 0.5412], ["Al", 0.8281, 0.9965, 0.7543], ["Mg", 0.696, 0.5261, 0.1393], ["Mg", 0.5036, 0.7014, 0.2387], ["O", 0.3346, 0.1786, 0.4783], ["N", 0.9093, 0.1341, 0.7282], ["O", 0.2522, 0.0922, 0.6968], ["O", 0.3633, 0.9452, 0.8727], ["O", 0.9727, 0.9208, 0.7068], ["N", 0.7317, 0.5267, 0.959]]}, "structure_after_r2scan": {"lattice_angstrom": [[11.667, 0.045, -0.105], [0.045, 10.747, -0.007], [-0.105, -0.007, 11.485]], "sites_fractional": [["O", 0.2328, 0.8403, 0.7118], ["Mg", 0.0768, 0.0661, 0.761], ["O", 0.6956, 0.196, 0.3423], ["Al", 0.5986, 0.3272, 0.2634], ["O", 0.1706, 0.1038, 0.3072], ["O", 0.5185, 0.0451, 0.9963], ["O", 0.7313, 0.3567, 0.1831], ["O", 0.833, 0.8624, 0.8394], ["Al", 0.759, 0.8117, 0.1781], ["Al", 0.6957, 0.4169, 0.8442], ["O", 0.7562, 0.5291, 0.5796], ["O", 0.5685, 0.0529, 0.499], ["O", 0.6616, 0.7101, 0.7506], ["O", 0.9037, 0.7709, 0.1509], ["Mg", 0.5745, 0.0638, 0.1919], ["O", 0.3806, 0.4881, 0.0603], ["Al", 0.5688, 0.9758, 0.6326], ["N", 0.0777, 0.2768, 0.7976], ["Al", 0.2158, 0.1072, 0.5428], ["Al", 0.3101, 0.1486, 0.2491], ["Al", 0.7312, 0.6064, 0.3987], ["Al", 0.9919, 0.8513, 0.0491], ["Mg", 0.2046, 0.848, 0.8838], ["Al", 0.6495, 0.8267, 0.3694], ["Al", 0.8083, 0.3744, 0.6138], ["Al", 0.0527, 0.1899, 0.2581], ["O", 0.5434, 0.4787, 0.2187], ["Al", 0.9611, 0.7994, 0.778], ["Mg", 0.1977, 0.5158, 0.6124], ["Al", 0.6083, 0.2007, 0.4656], ["O", 0.2527, 0.8184, 0.3007], ["O", 0.2128, 0.3921, 0.4764], ["O", 0.4985, 0.6804, 0.9176], ["N", 0.2546, 0.682, 0.5226], ["Al", 0.3639, 0.0714, 0.9728], ["O", 0.8715, 0.5505, 0.3765], ["O", 0.0276, 0.4593, 0.5914], ["O", 0.6693, 0.306, 0.5688], ["O", 0.3475, 0.2185, 0.9027], ["Al", 0.5986, 0.4539, 0.5694], ["Mg", 0.4391, 0.6245, 0.4648], ["O", 0.9089, 0.9924, 0.0198], ["N", 0.5732, 0.4677, 0.7359], ["O", 0.4294, 0.7651, 0.1112], ["Al", 0.6808, 0.2615, 0.0611], ["Al", 0.3397, 0.7568, 0.6393], ["Al", 0.3622, 0.3223, 0.4401], ["Al", 0.7624, 0.9798, 0.9842], ["O", 0.5118, 0.2981, 0.3882], ["Al", 0.922, 0.245, 0.8255], ["N", 0.6119, 0.2916, 0.9195], ["O", 0.0551, 0.1784, 0.1031], ["O", 0.1923, 0.9556, 0.4972], ["Mg", 0.9711, 0.6237, 0.2424], ["O", 0.5947, 0.5562, 0.4478], ["Mg", 0.1284, 0.9272, 0.3285], ["O", 0.4086, 0.6242, 0.7002], ["O", 0.5048, 0.0753, 0.7447], ["Mg", 0.9628, 0.6105, 0.5187], ["Al", 0.9282, 0.1377, 0.5695], ["O", 0.3642, 0.5879, 0.3103], ["Al", 0.3814, 0.6442, 0.0097], ["Al", 0.7481, 0.6893, 0.632], ["Al", 0.3914, 0.4592, 0.2131], ["O", 0.5434, 0.2418, 0.1418], ["O", 0.0264, 0.7753, 0.4659], ["Mg", 0.5115, 0.855, 0.9787], ["O", 0.9064, 0.4961, 0.1444], ["Al", 0.0478, 0.3311, 0.4934], ["O", 0.875, 0.0323, 0.4641], ["O", 0.4354, 0.4348, 0.5445], ["N", 0.0379, 0.3347, 0.3322], ["N", 0.6883, 0.6867, 0.2579], ["O", 0.427, 0.0372, 0.2828], ["O", 0.9066, 0.1351, 0.2453], ["Al", 0.5749, 0.1334, 0.8712], ["O", 0.8753, 0.2744, 0.9826], ["N", 0.3075, 0.3304, 0.2731], ["O", 0.1315, 0.5751, 0.2992], ["Al", 0.7974, 0.0717, 0.3324], ["Al", 0.2372, 0.6748, 0.3602], ["O", 0.0961, 0.9188, 0.1404], ["O", 0.7142, 0.9298, 0.6405], ["Al", 0.3625, 0.9838, 0.732], ["O", 0.8915, 0.2882, 0.5172], ["O", 0.2914, 0.388, 0.7271], ["N", 0.2916, 0.0691, 0.1061], ["O", 0.1405, 0.0175, 0.9123], ["Mg", 0.4225, 0.9613, 0.4412], ["Al", 0.4193, 0.4525, 0.6959], ["Al", 0.8909, 0.4551, 0.9981], ["O", 0.8939, 0.7094, 0.6606], ["Al", 0.9029, 0.1445, 0.0856], ["O", 0.7401, 0.1113, 0.0838], ["Al", 0.1725, 0.4157, 0.323], ["Al", 0.1435, 0.0521, 0.0608], ["Al", 0.1113, 0.6201, 0.9013], ["O", 0.7042, 0.0509, 0.8605], ["O", 0.2476, 0.6742, 0.9496], ["N", 0.4365, 0.8863, 0.6202], ["Mg", 0.4524, 0.3307, 0.9978], ["Al", 0.0225, 0.4415, 0.7648], ["O", 0.1165, 0.5767, 0.7534], ["N", 0.7112, 0.943, 0.2737], ["Al", 0.2348, 0.2551, 0.7949], ["N", 0.8465, 0.3849, 0.7668], ["N", 0.0358, 0.7682, 0.9155], ["Mg", 0.8923, 0.8664, 0.5342], ["Mg", 0.7485, 0.7109, 0.9059], ["O", 0.6942, 0.8412, 0.0314], ["Al", 0.1373, 0.8279, 0.5735], ["Mg", 0.34, 0.9007, 0.1886], ["O", 0.7431, 0.7538, 0.4834], ["O", 0.5044, 0.7945, 0.3868], ["Mg", 0.8797, 0.3876, 0.2788], ["Al", 0.5398, 0.6287, 0.7826], ["O", 0.0154, 0.4947, 0.924], ["O", 0.0777, 0.1755, 0.5479], ["Al", 0.7934, 0.9938, 0.7524], ["Mg", 0.7108, 0.5361, 0.1355], ["Mg", 0.5098, 0.6737, 0.2461], ["O", 0.3368, 0.1671, 0.4809], ["N", 0.8996, 0.1102, 0.7244], ["O", 0.2512, 0.1055, 0.7018], ["O", 0.3621, 0.934, 0.8825], ["O", 0.0235, 0.899, 0.6702], ["N", 0.7484, 0.5291, 0.9586]]}, "run_times": ["r²SCAN and HSE06 on the channel's crystal in our DFT code (4 atoms): 11 s on 16 vCPUs (Intel Xeon).", "melt, quench and vibrations of the glass with PET-MAD, 6 runs (127 atoms): 2,707 to 2,852 s each on 4 vCPUs (AMD EPYC).", "r²SCAN relaxation of the glass in our DFT code, 6 runs (127 atoms): 159 to 229 s each on 16 vCPUs (AMD EPYC, Intel Xeon).", "levels of the glass in our DFT code, once with HSE06 and twice with dielectric-dependent PBE0, 6 runs (127 atoms): 179 to 374 s each on 16 vCPUs (AMD EPYC).", "melt and quench of the insulator on the channel with PET-MAD, 10 runs (310 atoms): 842 to 1,916 s each on 16 vCPUs (AMD EPYC, Intel Xeon).", "r²SCAN relaxation of the stack in our DFT code, 10 runs (400 atoms): 292 to 769 s each on 16 vCPUs (AMD EPYC, Intel Xeon)."]}